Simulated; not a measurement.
{"formula": "BSeF", "space_group": "C2/m", "property": "electric field gradients and quadrupole couplings", "method": {"name": "r²SCAN+rVV10", "program": "dft", "known_error": "In our tests on 74 crystals, 83 quadrupole couplings of various elements lay typically 10% from the measured ones, and within 25% four times in five, though small ones can be far off."}, "notes": ["The gradients are for atoms at rest. Vzz is the tensor's principal value of largest size. A coupling is the size of eQVzz/h, for the isotope's tabulated quadrupole moment Q (Stone, IAEA, INDC(NDS)-0833, 2021).", "The remaining notes are on the crystal's structure and ground state.", "The gap in r²SCAN+rVV10 is typically 20 to 30% too narrow, by our tests."], "values": {"sites": {"B": {"Vzz_1e21_V_per_m2": -0.67, "asymmetry": 0.26, "Vzz_axis": "towards a neighbouring F", "isotope": "11B", "quadrupole_coupling_size_MHz": 0.658, "highest_NQR_line_MHz": 0.333}, "Se": {"Vzz_1e21_V_per_m2": -13.2, "asymmetry": 0.76}, "F": {"Vzz_1e21_V_per_m2": 14.6, "asymmetry": 0.03}}}, "structure": {"cell": {"a": 11.81, "b": 3.273, "c": 5.052, "beta": 89.03}, "sites": [["B", "4i", 0.1598, 0, 0.0542], ["Se", "4i", 0.3285, 0, 0.2057], ["F", "4i", 0.074, 0, 0.2303]], "relaxed_in": "r²SCAN+rVV10", "starting_structure": "a calculated one from the Alexandria database"}, "ground_state": {"method": "r²SCAN+rVV10", "program": "dft", "energy_above_hull_meV_per_atom": 88, "magnetic_order": "none"}, "notes_on_the_results": {"notes": ["By Löwdin's projections, B's p orbital along the axis of Vzz holds 0.58 electrons, and the two across it 0.71 each on average. These counts move charge from anions to cations, so they compare only between sites with like neighbours, and to about 0.03 electron. In our tests an imbalance of under 0.2 electron followed the gradient poorly."]}, "run_times": {"this_property": ["r²SCAN+rVV10 single point with electric field gradients (6 atoms, 384 k-points): 15 s on 4 vCPUs (Intel Xeon).", "r²SCAN+rVV10 single point (6 atoms, 384 k-points): 18 s on 4 vCPUs (Intel Xeon).", "Together these used 2.2 vCPU-minutes."]}}